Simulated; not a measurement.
{"formula": "Cs2CdI4", "space_group": "Pnma", "property": "electric field gradients and quadrupole couplings", "method": {"name": "r²SCAN+rVV10", "program": "dft", "known_error": "In our tests on 74 crystals, 83 quadrupole couplings of various elements lay typically 10% from the measured ones, and within 25% four times in five, though small ones can be far off."}, "notes": ["The gradients are for atoms at rest. Vzz is the tensor's principal value of largest size. A coupling is the size of eQVzz/h, for the isotope's tabulated quadrupole moment Q (Stone, IAEA, INDC(NDS)-0833, 2021). A site's number counts its element's sites in the structure's order.", "Spin–orbit coupling is left out, which can move the gradients at and beside I. In our tests it moved some heavy elements' by next to nothing, and Bi's in Bi₂Se₃ by over half.", "The remaining notes are on the crystal's structure and ground state.", "A real form can lie above another if it is made at high pressure or temperature. DFT can also misrank two forms, as r²SCAN puts rutile above anatase, and hcp Co above bcc.", "The gap of a halide in r²SCAN+rVV10 is typically 25 to 35% too narrow, by our tests.", "With spin–orbit coupling a gap in r²SCAN+rVV10 is usually too narrow, so it needn't be nearer the real one than the gap without."], "caution": "Some of these results are doubtful; see the notes after them.", "structure": {"cell": {"a": 10.863, "b": 8.384, "c": 14.737}, "sites": [["Cs", "4c", 0.0214, 0.25, 0.1656], ["Cs", "4c", 0.3869, 0.25, 0.9192], ["Cd", "4c", 0.2786, 0.25, 0.5763], ["I", "4c", 0.0322, 0.25, 0.9036], ["I", "4c", 0.181, 0.25, 0.4006], ["I", "8d", 0.1713, 0.5152, 0.6567]], "relaxed_in": "r²SCAN+rVV10", "starting_structure": "a calculated one from the Materials Project"}, "values": {"sites": {"Cs1": {"Vzz_1e21_V_per_m2": -3.52, "asymmetry": 0.86, "isotope": "133Cs", "quadrupole_coupling_size_MHz": 0.292, "highest_NQR_line_MHz": 0.058}, "Cs2": {"Vzz_1e21_V_per_m2": 2.15, "asymmetry": 0.68, "isotope": "133Cs", "quadrupole_coupling_size_MHz": 0.178, "highest_NQR_line_MHz": 0.036}, "Cd": {"Vzz_1e21_V_per_m2": -1.8, "asymmetry": 0.79}, "I1": {"Vzz_1e21_V_per_m2": 35.1, "asymmetry": 0.05, "Vzz_axis": "towards a neighbouring Cd", "isotope": "127I", "quadrupole_coupling_size_MHz": 583, "highest_NQR_line_MHz": 175}, "I2": {"Vzz_1e21_V_per_m2": 31.1, "asymmetry": 0.07, "Vzz_axis": "towards a neighbouring Cd", "isotope": "127I", "quadrupole_coupling_size_MHz": 518, "highest_NQR_line_MHz": 155}, "I3": {"Vzz_1e21_V_per_m2": 30.5, "asymmetry": 0.1, "Vzz_axis": "towards a neighbouring Cd", "isotope": "127I", "quadrupole_coupling_size_MHz": 508, "highest_NQR_line_MHz": 152}}}, "ground_state": {"method": "r²SCAN+rVV10", "program": "dft", "energy_above_hull_meV_per_atom": 8, "magnetic_order": "none"}, "notes_on_the_results": {"notes": ["By Löwdin's projections, I1's p orbital along the axis of Vzz holds 1.71 electrons, and the two across it 1.89 each on average; I2's p orbital along the axis of Vzz holds 1.73 electrons, and the two across it 1.87 each on average; I3's p orbital along the axis of Vzz holds 1.73 electrons, and the two across it 1.87 each on average. These counts move charge from anions to cations, so they compare only between sites with like neighbours, and to about 0.03 electron. In our tests an imbalance of under 0.2 electron followed the gradient poorly.", "Where the asymmetry is near 1, Vzz's sign and axis say little.", "The remaining notes are on the crystal's structure and ground state.", "The crystal lies 8 meV per atom above another structure of this formula, a measured one (COD 1518204) in space group P2_1/m.", "The ground state's band edges weren't searched for again with spin–orbit coupling, so its gap with that may be too wide."]}, "run_times": {"this_property": ["r²SCAN+rVV10 single point with electric field gradients (28 atoms, 36 k-points): 58 s on 16 vCPUs (Intel Xeon).", "r²SCAN+rVV10 single point (28 atoms, 36 k-points): 97 s on 16 vCPUs (Intel Xeon).", "Together these used 41 vCPU-minutes."]}}